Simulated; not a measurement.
{"formula": "CsSnI3", "space_group": "Pnma", "property": "relaxed structure and ground state", "method": {"name": "r²SCAN+D4", "program": "dft", "in_general": "The crystal is relaxed with density functional theory in a plane-wave PAW code, using r²SCAN+D4, with spin. That is r²SCAN, a meta-GGA functional, with the D4 correction for dispersion forces. DFT starts from a learned potential's guess (PET-MAD or PET-OMat) where that lies near the starting structure, and from the starting structure too where the guess goes far. A few collinear magnetic orders are tried wherever a moment survives, and the relaxation keeps the starting symmetry unless such an order lowers it. All this is at 0 K, for perfectly ordered crystals, without zero-point energy, spin–orbit coupling or a Hubbard U. D4 adds an attraction between pairs of atoms, whose strength goes by their elements, their numbers of neighbours and their estimated charges, and a term for triples. For many elements the pairs' strength can change abruptly with the number of neighbours, which put steps of up to 40 meV per atom in the energies of their measured crystals as we scaled the cells. Such steps turned up with Be, Na, Mg, K, Ca, Cr, Mn, Fe, Co, Ni, Rb, Sr, Tc, Ru, Pd, In, Sn, Cs, Ba, Eu, Re, Os, Tl and Pb, though seldom with some of them. Smaller ones, of up to about 7 meV per atom, also turned up with some of the other elements, most often Mo and W.", "caveats": ["Spin–orbit coupling, which is left out, may narrow this gap. In our tests on 207 iodides, pooled over methods from PBE and r²SCAN to hybrids and G₀W₀, it took 0.2 eV off the gap in the median, and up to 0.5.", "Two forms have this group. This is the yellow one, and the black perovskite is calculated apart."]}, "notes": ["The dispersion term of r²SCAN+D4 can change abruptly with an atom's number of neighbours. As we scaled measured crystals' cells, this put steps of up to 7 meV per atom in the energies of some with Sn, and of up to 5 meV per atom in the energies of some with Cs. We didn't check this crystal or its elements' references for such a step. One could make its cell and energy wrong."], "values": {"volume_Å3_per_atom": 44.45, "density_g_per_cm3": 4.72, "formation_energy_eV_per_atom": -1.064, "band_gap_eV": 2.34, "least_direct_gap_eV": 2.43, "magnetic_order": "none"}, "structure": {"cell": {"a": 10.505, "b": 4.745, "c": 17.835}, "sites": [["Cs", "4c", 0.0849, 0.25, 0.1696], ["Sn", "4c", 0.3431, 0.25, 0.9382], ["I", "4c", 0.205, 0.25, 0.7915], ["I", "4c", 0.3337, 0.25, 0.4993], ["I", "4c", 0.4703, 0.25, 0.1168]], "relaxed_in": "r²SCAN+D4", "starting_structure": "a measured one from the Crystallography Open Database", "before_relaxation": {"space_group": "Pnma", "cell": {"a": 10.349, "b": 4.763, "c": 17.684}, "sites": [["Cs", "4c", 0.0862, 0.25, 0.1696], ["Sn", "4c", 0.343, 0.25, 0.937], ["I", "4c", 0.204, 0.25, 0.7913], ["I", "4c", 0.3334, 0.25, 0.4993], ["I", "4c", 0.4694, 0.25, 0.1182]]}}, "measured": ["Measured at 300 K: a = 10.349 Å, b = 4.763 Å and c = 17.684 Å (Chung et al., Journal of the American Chemical Society, 2012; COD 4117956). The relaxed volume is 2.0% larger. In the measured cell, the relaxed fractional coordinates put every atom within 0.03 Å of its measured place."], "notes_on_the_results": {"notes": ["Relaxed CsSnI₃: space group Pnma, 20 atoms in the primitive cell, 44.45 Å³ per atom, 4.72 g/cm³", "Neighbours: Cs has 9 I at 3.90 to 4.16 Å. Sn has 6 I at 2.99 to 3.45 Å [SnI₆ octahedron, uneven bonds, angles 85 to 96°]. I1 has 1 Sn at 2.99 Å and 4 Cs (2 at 3.90 and 2 at 3.92 Å). I2 has 2 Sn at 3.20 Å (96° apart) and 3 Cs (2 at 3.95 and 1 at 4.00 Å). I3 has 3 Sn (2 at 3.23 and 1 at 3.45 Å) and 2 Cs at 4.00 and 4.16 Å.", "Formation energy: −1.064 eV per atom, from bcc Cs (space group Im-3m), grey Sn (space group Fd-3m) and solid I₂ (space group Cmce).", "Magnetism: no moments survive from a start with parallel spins.", "Band gap (r²SCAN+D4): 2.34 eV, indirect, from a point near k = (0, 0.17, 0) to the zone-boundary point k = (0.5, 0, 0). The least direct gap is 2.43 eV, at a point near k = (0.39, 0, 0). Spin–orbit coupling, which is left out, may narrow this gap. In our tests on 207 iodides, pooled over methods from PBE and r²SCAN to hybrids and G₀W₀, it took 0.2 eV off the gap in the median, and up to 0.5. Here k is in the reciprocal axes of the conventional cell."]}, "run_times": {"this_calculation": ["r²SCAN+D4 single point (20 atoms, 12 k-points, spin-polarised): 89 s on 4 vCPUs (Intel Xeon).", "r²SCAN+D4 relaxation, 2 runs (20 atoms): 17 s (48 k-points, 2 steps) and 44 s (12 k-points, 7 steps) on 16 vCPUs (Intel Xeon).", "r²SCAN+D4 single point with band energies, 2 runs (20 atoms, 12 k-points): 16 s (bands at 38 k-points) and 22 s (bands at 19 k-points) on 16 vCPUs (AMD EPYC).", "r²SCAN+D4 single point with band energies (20 atoms, 12 k-points, bands at 7 k-points): 42 s on 4 vCPUs (Intel Xeon).", "Together these used 35 vCPU-minutes."]}}